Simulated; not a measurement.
{"formula": "Sc3CrGa3Ge2", "space_group": "P-62m", "property": "Bader charges", "method": {"name": "r²SCAN, with Bader's analysis of the density", "program": "our DFT code", "known_error": "In our tests on over 100 crystals, our DFT code's and VASP's mean charges of an element differed by 0.01 e in the median, and by about 0.3 e at most, in perchlorates, where our DFT code's match a calculation with all the electrons."}, "notes": ["A Bader charge is not an oxidation state: in a salt it's usually smaller, and in an alloy it also counts how the atoms share the space.", "Our own script averages the atoms' charges, and gives any maximum of the density on a bond between two like atoms of a non-metal or metalloid to those atoms.", "Electrons between the atoms, as in an electride, count as an atom's unless the density has a maximum there.", "The remaining notes are on the crystal's structure and ground state.", "r²SCAN puts the magnetic metals Cr, Fe and Co too low in energy beside many of their compounds, so one that has been made can seem unstable, most of all where that element is among its competing phases.", "A non-collinear magnetic order, of which none was calculated, may be lower.", "r²SCAN can give a metal moments that are too large, or that the real one lacks, and can choose the wrong order."], "caution": "The crystal's structure or ground state is in some doubt; see the notes after the results.", "structure": {"cell": {"a": 6.725, "c": 4.022}, "sites": [["Sc", "3f", 0.4179, 0, 0], ["Cr", "1a", 0, 0, 0], ["Ga", "3g", 0.7558, 0, 0.5], ["Ge", "2d", "1/3", "2/3", 0.5]], "relaxed_in": "r²SCAN", "starting_structure": "a calculated one from the Alexandria database"}, "values": {"mean_charges_e": {"Sc": 1.49, "Cr": -0.04, "Ga": -0.48, "Ge": -1.5}, "mean_basin_volumes_Å3": {"Sc": 11.8, "Cr": 15.6, "Ga": 19.0, "Ge": 24.7}}, "ground_state": {"method": "r²SCAN", "program": "our DFT code", "energy_above_hull_meV_per_atom": 37, "magnetic_order": "antiferromagnetic", "kind_of_order_is_decided_in_this_method": false}, "notes_on_the_results": {"notes": ["The remaining notes are on the crystal's structure and ground state.", "The magnetic order is undecided, since the lowest states are too close to rank with confidence.", "In its magnetic order, a distortion shifts atoms by up to 0.03 Å, which is averaged out in the structure that is given."]}, "run_times": {"this_property": ["Our DFT code, r²SCAN single point with Bader charges (36 atoms, 192 k-points, spin-polarised): 4.6 min on 16 vCPUs (AMD EPYC)."]}}